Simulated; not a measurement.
{"property": "capture of carriers at a defect's level", "host": "α-quartz SiO₂", "formula": "SiO2", "space_group": "P3_221", "defect": "As on a site of Si next to Mg on a site of Si", "symbol": "As_Si–Mg_Si", "level": "(+2/+1)", "series": ["Capture at the levels of As_Si–Mg_Si in α-quartz SiO₂", "Capture at the (+2/+1) level of As_Si in α-quartz SiO₂, alone and with a neighbouring defect", "Capture at the (+2/+1) level of Mg_Si in α-quartz SiO₂, alone and with a neighbouring defect"], "method": "Every value is calculated by DFT, and not measured, in our plane-wave PAW DFT code. Each is under its method's name: the screened hybrid HSE06; DD-r²SCAN, which is r²SCAN with a share of 1/ε∞ = 0.417 of unscreened exact exchange; the middle-range hybrid HISS; or plain r²SCAN, whose gap is too narrow. The cell has 144 sites, on r²SCAN's lattice, with one mean-value k-point and smooth cutoffs centred on 510 eV (HSE06 and HISS) and 540 eV (DD-r²SCAN and r²SCAN). Each charge's start came from a search of many sites, shapes and spins in r²SCAN and HSE06, on an earlier build. HSE06 relaxed those starts. To find two states that a downhill path joins, one charge's structure is then given the other charge and relaxed. Each method relaxed both states at those spins, and followed each along the line through the minima, with closed shells kept unpolarised. Lower electronic states were searched for at both minima's structures, and not at the other points. The points take a looser SCF tolerance than the default, which moved a test's energy by under 0.2 meV. Where the carrier leaves its orbital on the defect, the difference of the two curves is extended as a straight line. Levels have Kumagai and Oba's correction (Phys. Rev. B 89, 195205), and count from that method's own band edges. The ions beyond the cell are added, as a second vibration that a point charge displaces, to the relaxation energies, Huang–Rhys factors, light, barriers and cross-sections. Cross-sections follow Alkauskas, Yan and Van de Walle (Phys. Rev. B 90, 075202), on each method's anharmonic curves. All take HSE06's electron–phonon coupling with the bands within 26 meV of the edge, uncorrected for the cell's charge, and a point charge's Sommerfeld factor at HSE06's harmonic mean mass. That analysis is by our own code. There is no spin–orbit coupling, dispersion term, vibrational entropy or narrowing of the gap by vibrations.", "lab_check": {"result": "This kind missed most of the marks that were set before it was compared with measurements. Only its levels passed. The figures are HSE06's, mostly for Si, Ge and GaN, and no gate oxide or silicon nitride was checked.", "levels": "Passed in HSE06 and DD-r²SCAN, and missed in the other two. 55 of 57 were found, and missed by 0.13 eV on average (10% of the gap), and by up to 0.67. DD-r²SCAN's missed by 0.13, HISS's by 0.18 and r²SCAN's by 0.28. Differences within a host missed by 0.14 eV, which is 90% of their mean size, though those over 0.2 eV had the right sign in 93% of pairs. The only three in oxides (Ga₂O₃ and ZnO) were all about 0.4 eV too shallow (34 to 71% of their depth). HSE06's gaps of GaN and AlN are 8% too narrow, and the other hybrids' 5 to 16% too wide. Oxides' gaps may be further off.", "relaxation_energies": "Missed. 20 were too large by 0.17 eV on average (53% of the measured mean), as an offset and not a factor, and the other hybrids' were larger still. In GaN about 0.07 eV of that comes from how the measured ones are defined. Changes within a host were good to 28%, and those over 0.1 eV had the right sign in 96% of pairs. Ten phonon energies were 37% too low, largely as they leave out the ions beyond the cell.", "light": "Missed. All 16 energies were too low, by 0.45 eV on average (17%; DD-r²SCAN's missed by 12% and HISS's by 11%) and by up to 1.3 in ZnO, though changes over 0.2 eV within a host all had the right sign. Ten widths in GaN were within 11% on average, but their order was unreliable.", "cross_sections": "Missed badly. 30 of 44 got a value. The 16 that release under three times their relaxation energy were off by a median factor of 10, and by up to 10⁵. The other 14 were off by a median factor of about 6,000, and by up to 10¹⁰ or more, nearly all too low, as were all 7 at attractive centres.", "barriers": "Missed. The cross-sections' own had a value for only 11, which missed by 0.02 eV on average, or as much as their size. Of the 16 classical barriers on the curves, 8 were under 0.1 eV, and the rest were 0.12 to 2.3 eV. So a high barrier or a small cross-section here doesn't show that the real capture is slow."}, "known_error": "A random sample, of 69 levels of 25 defects, was repeated in HSE06 in a cell about twice as large, at one k-point. In gaps over 2 eV the levels moved by 0.3% of the gap on average, the relaxation energies by 1.5% of their mean and the barriers by 5% of theirs. In narrower gaps those were 1.3%, 7% and 27%, the last mostly in a few cases. Cross-sections typically moved under twofold, but at worst by over 10⁵ (in Ge). By the later, fuller set of those repeats, about one in nine distances between the minima, and one in seven Huang–Rhys factors, moved by 10% or more. Searching 26 crossings in all coordinates changed their barriers by about 20% of their mean, and lowered 5 by over 0.1 eV. In a small cell, VASP's HSE06 repeated 172 sums of the two relaxation energies to 0.3% of their mean in the wider gaps, and to 0.5% in the narrower. In one more it ended in another electronic state, and was 55% higher. A barrier that rests on an extended curve is rough. Searching 61 defects again, with three times the random moves, found a lower state at 7 of their 183 stable charges (4%).", "definitions": "Q is the mass-weighted distance along the straight line from the higher charge's minimum (x = 0) to the lower's (x = 1). A charge's relaxation energy is its energy at the other's structure above its own minimum. Its phonon energy is from the cell's curvature along Q about that minimum, and its Huang–Rhys factor counts the phonons in its relaxation. A barrier on the curves is the least classical energy at which the two states meet, with the carrier at its band's edge. Tunnelling or a crossing off the line can make a real activation energy far lower, and a repulsive centre's field adds to it. Marcus's is (released − λ)²/4λ, for the mean relaxation energy λ, where the two are within twofold. A capture is inverted if it releases more than the final charge's relaxation energy. Light's energies are vertical ones, between the level and that band's edge. They're given where they lie in the gap and both charges keep the carrier on the defect, and don't show that it glows. A width is at half height, for a Gaussian. It takes one vibration along the line for all those in the cell, and so is narrower than they would give wherever soft and stiff ones both take part. A cross-section is for direct capture by many phonons alone, into one final structure, and is the coefficient over √(3kT/m), with the density-of-states mass. It leaves out capture through excited or hydrogen-like states, other vibrations, Auger capture and light, so a real one can be far larger. The carrier is taken to be in its band, though many oxides trap holes by themselves. A host's atom between the sites, with an empty site beside it, has sometimes just swung aside by about 1 Å, with its bonds whole. A small v is a vacancy.", "notes_with_values_in_HSE06_unless_they_name_another_method": ["Some of these results are doubtful; see the notes after them."], "band_gap_eV": {"HSE06": 7.82, "DD-r²SCAN": 10.58, "HISS": 8.97, "r²SCAN": 6.61}, "level_above_valence_band_eV": {"HSE06": 0.67, "DD-r²SCAN": 2.46, "HISS": 1.33, "r²SCAN": -0.1}, "distance_between_the_minima_u½Å": {"HSE06": 3.2, "DD-r²SCAN": 3.28, "HISS": 3.18, "r²SCAN": 2.98}, "longest_move_of_an_atom_Å": {"HSE06": 0.41, "DD-r²SCAN": 0.43, "HISS": 0.42, "r²SCAN": 0.36}, "part_of_each_relaxation_energy_from_ions_beyond_the_cell_eV": 0.33, "states": [{"charge": 2, "net_spin_μB": 1, "structure_in_HSE06": "One Mg lies between the sites, with 5 O at 1.89 to 2.30 Å. One As lies on a 4-fold site of Si, with 4 O at 1.62 to 1.69 Å. A 4-fold site of Si is empty, 1.71 Å from the Mg and 3.20 Å from the As. Those two atoms are 3.48 Å apart. Of the host's other atoms, these have drawn together: O–O from 2.65 to 1.45 Å.", "relaxation_energy_eV": {"HSE06": 1.37, "DD-r²SCAN": 1.69, "HISS": 1.64, "r²SCAN": 0.88}, "phonon_energy_meV": {"HSE06": 31, "DD-r²SCAN": 33, "HISS": 33, "r²SCAN": 29}, "Huang_Rhys_factor": {"HSE06": 36.0, "DD-r²SCAN": 44.0, "HISS": 42.0, "r²SCAN": 22.0}}, {"charge": 1, "net_spin_μB": 0, "structure_in_HSE06": "One Mg lies between the sites, with 4 O at 1.85 to 2.17 Å. One As lies on a 4-fold site of Si, with 4 O at 1.61 to 1.69 Å. A 4-fold site of Si is empty, 1.44 Å from the Mg and 3.24 Å from the As. Those two atoms are 3.41 Å apart. Of the host's other atoms, these have drawn together: O–O from 2.65 to 1.46 Å.", "relaxation_energy_eV": {"HSE06": 1.69, "DD-r²SCAN": 1.82, "HISS": 1.8, "r²SCAN": 1.5}, "phonon_energy_meV": {"HSE06": 37, "DD-r²SCAN": 38, "HISS": 38, "r²SCAN": 36}, "Huang_Rhys_factor": {"HSE06": 40.0, "DD-r²SCAN": 42.0, "HISS": 41.0, "r²SCAN": 35.0}}], "electron_capture": {"reaction": "As_Si–Mg_Si(+2) + e⁻ → As_Si–Mg_Si(+1)", "centre": "attractive", "energy_released_eV": {"HSE06": 7.15, "DD-r²SCAN": 8.12, "HISS": 7.65, "r²SCAN": 6.71}, "barrier_on_the_curves_eV": {"HSE06": "over 2.5", "DD-r²SCAN": "over 2.5", "HISS": "over 2.5", "r²SCAN": "over 2.5"}, "Marcus's_barrier_eV": {"HSE06": "over 2.5", "DD-r²SCAN": "over 2.5", "HISS": "over 2.5", "r²SCAN": "over 2.5"}, "emitted_light_eV": {"HSE06": 5.46, "DD-r²SCAN": 6.3, "HISS": 5.85, "r²SCAN": 5.22}, "its_width_at_0_K_eV": {"HSE06": 0.68, "DD-r²SCAN": 0.69, "HISS": 0.7, "r²SCAN": 0.67}, "absorbed_light_that_frees_the_carrier_eV": {"DD-r²SCAN": 9.81}, "doubts_on_the_cross_section": "In HSE06 the capture releases over three times its relaxation energy, where one vibration gives far too little, and other routes usually take over. An attractive centre often captures much faster through its hydrogen-like states.", "direct_multiphonon_cross_section_at_300_K_cm²": {"HSE06": "under 1e-24", "DD-r²SCAN": "under 1e-24", "HISS": "under 1e-24", "r²SCAN": "under 1e-24"}, "in_HSE06": {"coupling_eV_per_u½Å": 0.0076, "coupling_taken_at": "As_Si–Mg_Si(+1)", "Sommerfeld_factor_at_300_K": 51.0}}, "hole_capture": {"reaction": "As_Si–Mg_Si(+1) + h⁺ → As_Si–Mg_Si(+2)", "centre": "repulsive", "energy_released_eV": {"HSE06": 0.67, "DD-r²SCAN": 2.46, "HISS": 1.33, "r²SCAN": -0.1}, "barrier_rests_on_an_extended_curve_in": "r²SCAN", "barrier_on_the_curves_eV": {"HISS": 0.02}, "Marcus's_barrier_eV": {"HSE06": 0.12, "DD-r²SCAN": 0.07, "HISS": 0.02, "r²SCAN": 0.35}, "emitted_light_eV": {"DD-r²SCAN": 0.77}, "absorbed_light_that_frees_the_carrier_eV": {"HSE06": 2.36, "DD-r²SCAN": 4.28, "HISS": 3.12, "r²SCAN": 1.39}, "doubts_on_the_cross_section": "A point charge overstates the repulsion of so heavy or weakly screened a carrier.", "direct_multiphonon_cross_section_at_300_K_cm²": {"HSE06": "under 1e-24", "DD-r²SCAN": "under 1e-24", "HISS": 1.1e-24, "r²SCAN": "under 1e-24"}, "in_HSE06": {"coupling_eV_per_u½Å": 0.011, "coupling_taken_at": "As_Si–Mg_Si(+2)", "Sommerfeld_factor_at_300_K": 4.2e-10}}, "agreement_between_methods": {"the_level_lies": {"in the gap's lower half": "HSE06, DD-r²SCAN and HISS", "outside the gap": "r²SCAN"}, "the_lower_barrier_on_the_curves_is": {"the hole's": "HSE06, DD-r²SCAN, HISS and r²SCAN"}, "the_electron's_capture_is": {"inverted": "HSE06, DD-r²SCAN, HISS and r²SCAN"}, "the_hole's_capture_is": {"not inverted": "HSE06, HISS and r²SCAN", "inverted": "DD-r²SCAN"}, "range_of_λ_among_the_hybrids_as_percent_of_its_mean": 14}, "atoms_in_HSE06": {"orbital_that_takes_the_carrier": "By Löwdin's projections at x = 0.5 and one k-point, which can make like atoms differ, it has 77% on O7 (mostly p) and 11% on O11 (mostly p), and 1% on the half of the atoms that is furthest from the defect.", "bonds_and_near_distances_that_change_most_Å_from_+2_to_+1": ["O8–Mg1 2.296 → 2.784", "O9–Mg1 2.508 → 2.799", "O7–Mg1 2.095 → 1.845", "Si1–O7 1.677 → 1.562", "O10–Si1 1.597 → 1.639", "Si1–O11 1.616 → 1.655"], "columns": "atom | place at x = 0, in Å from the defect's middle | move to x = 1, in Å | moments at x = 0 and 1, in μB | Bader charges likewise", "nearest_atoms": ["Mg1 | 0.76 0.21 1.26 | -0.30 -0.27 -0.02 | 0.01 0.00 | 1.78 1.77", "As1 | -1.14 0.95 -1.56 | 0.00 0.03 -0.03 | 0.00 0.00 | 3.06 3.05", "O1 | 0.94 -2.24 -0.11 | 0.04 0.04 -0.09 | 0.02 0.00 | -0.74 -0.77", "O2 | 1.91 -1.35 0.52 | 0.02 0.03 -0.03 | 0.00 0.00 | -0.93 -0.92", "O3 | -0.22 0.41 -0.35 | 0.14 0.14 -0.10 | 0.01 0.00 | -1.31 -1.31", "O4 | -0.18 1.55 -2.81 | -0.11 0.04 -0.09 | 0.00 0.00 | -1.43 -1.44", "O5 | -2.15 -0.19 -2.27 | 0.01 -0.02 0.02 | 0.00 0.00 | -1.42 -1.42", "O6 | -2.19 2.16 -1.00 | -0.03 -0.02 0.02 | 0.00 0.00 | -1.43 -1.43", "O7 | -0.52 -1.32 1.89 | -0.02 -0.12 0.06 | 0.81 0.00 | -0.93 -1.65", "O8 | 1.63 2.33 1.28 | 0.06 0.10 0.06 | 0.00 0.00 | -1.69 -1.68", "O9 | 2.73 -0.28 2.73 | 0.06 -0.04 0.05 | 0.00 0.00 | -1.68 -1.67", "Si1 | -2.16 -1.37 2.23 | 0.09 0.00 0.03 | 0.03 0.00 | 3.33 3.33", "O10 | -3.00 -0.94 0.93 | 0.02 0.01 0.03 | 0.01 0.00 | -1.66 -1.68", "O11 | -2.12 -0.23 3.38 | -0.17 0.04 0.02 | 0.09 0.00 | -1.61 -1.67"]}, "curves_in_HSE06": {"columns": "x | Q in u½Å | the cell's energy in eV above its own minimum, of As_Si–Mg_Si(+2) | of As_Si–Mg_Si(+1). Brackets mark a point that the curve leaves out, as one charge's electrons are changing their state there or before it, and a dash one that wasn't obtained.", "points": ["-1.27 | -4.07 | 2.663 | 6.949", "-0.99 | -3.16 | 1.446 | 5.153", "-0.68 | -2.19 | 0.631 | 3.656", "-0.35 | -1.13 | 0.155 | 2.387", "0.00 | 0.00 | 0.000 | 1.354", "0.25 | 0.80 | 0.071 | 0.790", "0.50 | 1.60 | 0.279 | 0.367", "0.75 | 2.40 | 0.611 | 0.096", "1.00 | 3.20 | 1.035 | 0.000", "1.30 | 4.17 | (1.587) | 0.162", "1.58 | 5.05 | – | 0.621", "1.86 | 5.93 | – | 1.418", "2.13 | 6.82 | – | 2.615"]}, "host_crystal": {"primitive_cell_Å": ["4.9192 0.0000 0.0000", "-2.4596 4.2602 0.0000", "0.0000 0.0000 5.4160"], "supercell_matrix": [[-2, 1, 0], [-2, -3, 0], [2, 1, 2]], "nearest_image_Å": 13, "means_over_directions_in_r²SCAN": {"optical_permittivity": 2.4, "static_permittivity": 4.5, "mean_longitudinal_optical_phonon_meV": 124}, "masses_of_one_band_and_valley_in_HSE06": {"electron": {"density_of_states": 0.49, "harmonic_mean": 0.49}, "hole": {"density_of_states": 4.2, "harmonic_mean": 3.0}}}, "notes_on_the_results": {"notes_with_values_in_HSE06_unless_they_name_another_method": ["In As_Si–Mg_Si(+2), Mg has left its site.", "This As_Si–Mg_Si(+1) lies 0.05 eV above the lowest that was found at that charge. The level between the two charges' lowest states is at 0.62 eV from the valence band's edge.", "In As_Si–Mg_Si(+1), Mg has left its site.", "In r²SCAN the search's lowest As_Si–Mg_Si(+1) had a net spin of 2 μB, but that method's values here are at HSE06's spin.", "When the lowest As_Si–Mg_Si(+1) was given a hole, it relaxed to a state 0.06 eV above the lowest As_Si–Mg_Si(+2).", "In r²SCAN the level lies outside the gap, so one of the two charges would give up its carrier to a band.", "In r²SCAN the relaxation energy of As_Si–Mg_Si(+2) is from a calculated point that the curves leave out, where the carrier has partly spread. The extended curve passes above it, at 1.11 eV, since the spreading lowers that point and the extension can overshoot, so the hole's barrier is rough.", "A level that involves a strongly relaxed state can depend on the cell. "]}, "run_times": ["HSE06 relaxation and search for lower electronic states in our DFT code, 4 runs (144 atoms): 19 to 36 s each on one H100.", "HSE06 in our DFT code: both charges' relaxations, the points of both curves, and the searches for lower electronic states (144 atoms): 176 s on one H100.", "HSE06 relaxation of the perfect supercell, and band edges in the primitive cell, in our DFT code (144 atoms): 15 s on one H200.", "HSE06 electron–phonon couplings with the band edges in our DFT code (144 atoms): 112 s on one H100.", "DD-r²SCAN in our DFT code: both charges' relaxations, the points of both curves, and the searches for lower electronic states (144 atoms): 255 s on one H100.", "DD-r²SCAN relaxation of the perfect supercell, and band edges in the primitive cell, in our DFT code (144 atoms): 14 s on one H200.", "HISS in our DFT code: both charges' relaxations, the points of both curves, and the searches for lower electronic states (144 atoms): 187 s on one H100.", "HISS relaxation of the perfect supercell, and band edges in the primitive cell, in our DFT code (144 atoms): 24 s on one H200.", "r²SCAN in our DFT code: both charges' relaxations, the points of both curves, and the searches for lower electronic states (144 atoms): 643 s on 32 vCPUs (AMD EPYC 9755).", "r²SCAN relaxation of the perfect supercell, and band edges in the primitive cell, in our DFT code (144 atoms): 10 s on 32 vCPUs (AMD EPYC)."]}